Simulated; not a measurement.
{"formula": "Au(AsF6)F", "space_group": "P2_1/c", "property": "band gap and magnetic moments under pressure", "method": {"name": "r²SCAN+rVV10, from cells of slightly less and more volume with the shape and atoms relaxed, at 0 K", "program": "dft", "known_error": "In our tests of r²SCAN on nine mostly stiff crystals without moments, the gap's dE/d ln V was on average 1.0 eV from the measured one and its dE/dP 7 meV per GPa, though a soft crystal's error per GPa can be many times that, and those tests say nothing of a magnet's slopes."}, "notes": ["Its molecules, chains or layers are only weakly bound to one another, so the modulus, and any slope per GPa, is rough.", "The slopes leave out spin–orbit coupling, which can change them.", "The remaining notes are on the crystal's structure and ground state.", "Without a U, the gap in r²SCAN+rVV10 of a compound with moments on an open d shell can be several times too narrow.", "With spin–orbit coupling a gap in r²SCAN+rVV10 is usually too narrow, so it needn't be nearer the real one than the gap without.", "r²SCAN+rVV10 can choose the wrong magnetic order, or give one to a crystal that really has none."], "caution": "Some of these results are doubtful; see the notes after them.", "values": {"gap_slope_with_pressure_meV_per_GPa": -1.9, "gap_slope_with_log_volume_eV": 0.03, "least_direct_gap_slope_with_log_volume_eV": -0.01, "log_moment_slope_with_log_volume": -0.25, "hydrostatic_bulk_modulus_GPa": 15.0}, "structure": {"cell": {"a": 7.617, "b": 9.365, "c": 7.751, "beta": 110}, "sites": [["Au", "4e", 0.1888, 0.2508, 0.39], ["As", "4e", 0.3272, 0.5546, 0.1897], ["F", "4e", 0.1755, 0.6973, 0.1341], ["F", "4e", 0.1702, 0.0255, 0.7944], ["F", "4e", 0.1792, 0.0263, 0.4769], ["F", "4e", 0.1766, 0.177, 0.1362], ["F", "4e", 0.4546, 0.6268, 0.3962], ["F", "4e", 0.4634, 0.626, 0.0773], ["F", "4e", 0.4507, 0.1025, 0.7349]], "relaxed_in": "r²SCAN+rVV10", "starting_structure": "a guess, made by putting other elements into another crystal's structure, and relaxing or resizing it with learned potentials"}, "ground_state": {"method": "r²SCAN+rVV10", "program": "dft", "energy_above_hull_meV_per_atom": 10, "band_gap_eV": 1.29, "band_gap_with_spin_orbit_eV": 1.08, "magnetic_order": "antiferromagnetic"}, "notes_on_the_results": {"notes": ["With 2% less and more volume (steps of 0.02 in ln V), and the shape and atoms relaxed, in the same magnetic order, the pressure changes by +0.32 and −0.28 GPa, which is a bulk modulus of 15.0 GPa. Each 1% of volume changes a by 0.25%, b by 0.58% and c by 0.14%, and the angles too.", "The r²SCAN+rVV10 gap changes by −2 meV when squeezed and by 0 meV when stretched, so dE/d ln V is 0.03 eV and dE/dP is −1.9 meV per GPa. The two sides differ, so that slope is rough.", "The least direct gap changes by −1 meV when squeezed and by −1 meV when stretched, so its dE/d ln V is −0.01 eV and its dE/dP is 0.8 meV per GPa. The two sides differ, so that slope is rough.", "The integral of the spin density's size, which is 0.10 μB per atom, changes by +0.47% when squeezed and by −0.51% when stretched, so d ln m/d ln V is −0.25.", "A slope of under 1 eV in the volume is within the method's error, so even its sign is unsure.", "The remaining notes are on the crystal's structure and ground state.", "Learned potentials relaxed some other structures of this formula and put them higher, and DFT didn't calculate them, so one may still be lower.", "The ground state's band edges weren't searched for again with spin–orbit coupling, so its gap with that may be too wide."]}, "run_times": {"this_property": ["r²SCAN+rVV10 relaxation in a fixed cell, 9 runs (36 atoms, 72 k-points, spin-polarised): from 57 s (2 steps) to 4.6 min (5 steps) on 16 vCPUs, summing to 22 min.", "r²SCAN+rVV10 single point with band energies, 3 runs (36 atoms, 72 k-points, spin-polarised): from 81 s (bands at 32 k-points) to 2.4 min (bands at 72 k-points) on 16 vCPUs (Intel Xeon), summing to 5.9 min.", "Together these used 7.5 vCPU-hours."]}}